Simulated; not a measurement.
{"formula": "Pb2MnO4", "space_group": "P-42_1c", "property": "relaxed structure and ground state", "method": {"name": "LAK", "program": "VASP 6.6.1", "in_general": "The crystal is relaxed with density functional theory in VASP, a plane-wave PAW code, using LAK, a meta-GGA functional, with spin. DFT starts from a learned potential's guess (PET-MAD or PET-OMat) where that lies near the starting structure, and from the starting structure too where the guess goes far. A few collinear magnetic orders are tried wherever a moment survives, and the relaxation keeps the starting symmetry unless such an order lowers it. All this is at 0 K, for perfectly ordered crystals, without zero-point energy, spin–orbit coupling, a Hubbard U or long-range dispersion forces. VASP gives the energies, forces and stresses, and our own optimiser moves the atoms and the cell, with the stress corrected for the finite cutoff.", "caveats": ["Spin–orbit coupling, which is left out, may narrow this gap. In our tests on 186 insulators with lead, pooled over methods from PBE and r²SCAN to hybrids and G₀W₀, it took 0.3 eV off the gap in the median, and up to 1.4."]}, "values": {"volume_Å3_per_atom": 15.97, "density_g_per_cm3": 7.92, "formation_energy_eV_per_atom": -1.67, "band_gap_eV": 1.78, "least_direct_gap_eV": 1.93, "magnetic_order": "antiferromagnetic", "net_spin_moment_μB_per_formula_unit": 0.0, "largest_atomic_spin_moment_μB": 2.56}, "structure": {"cell": {"a": 13.11, "c": 5.204}, "sites": [["Pb", "8e", 0.0038, 0.3286, 0.208], ["Pb", "8e", 0.0776, 0.1261, 0.7546], ["Mn", "8e", 0.194, 0.7708, 0.7623], ["O", "8e", 0.0592, 0.772, 0.8963], ["O", "8e", 0.0891, 0.1873, 0.3415], ["O", "8e", 0.1434, 0.7196, 0.4374], ["O", "8e", 0.1779, 0.2551, 0.9244]], "relaxed_in": "LAK", "starting_structure": "a measured one from the Crystallography Open Database", "before_relaxation": {"space_group": "P-42_1c", "cell": {"a": 12.773, "c": 5.142}, "sites": [["Pb", "8e", 0.007, 0.3308, 0.2039], ["Pb", "8e", 0.0776, 0.1221, 0.7563], ["Mn", "8e", 0.1959, 0.7719, 0.7633], ["O", "8e", 0.055, 0.772, 0.928], ["O", "8e", 0.082, 0.186, 0.38], ["O", "8e", 0.138, 0.713, 0.445], ["O", "8e", 0.165, 0.251, 0.945]]}}, "measured": ["Measured at an unlisted temperature: a = 12.773 Å and c = 5.142 Å (Teichert and Müller-Buschbaum, Zeitschrift für anorganische und allgemeine Chemie, 1991; COD 2002499). The relaxed volume is 6.6% larger. In the measured cell, the relaxed fractional coordinates put every atom within 0.22 Å of its measured place. One Mn atom's 6 nearest O in the measured crystal lie at a mean of 1.97 Å, and in the relaxed one the same atoms lie at a mean of 1.93 Å. Either the calculation or the measurement may be at fault, since published coordinates are often much less sure than the cell."], "notes_on_the_results": {"notes": ["Relaxed Pb₂MnO₄: space group P-42_1c, 56 atoms in the primitive cell, 15.97 Å³ per atom, 7.92 g/cm³", "Neighbours: Pb1 has 4 O (3 at 2.25 to 2.36 and 1 at 2.88 Å) [PbO₃ trigonal pyramid; 2 more O at 3.27 to 3.36 Å]. Pb2 has 5 O (3 at 2.30 to 2.35 and 2 at 2.82 to 2.85 Å) [2 more O at 3.16 to 3.21 Å]. Mn has 6 O at 1.90 to 1.95 Å [MnO₆ octahedron, angles 80 to 100°]. O1 has 1 Mn at 1.90 Å and 3 Pb (1 at 2.25, 1 at 2.35 and 1 at 2.82 Å). O2 has 1 Mn at 1.92 Å and 2 Pb at 2.27 and 2.30 Å. O3 and O4 have 2 Mn at 1.93 to 1.95 Å (99 to 100° apart) and 2 Pb (1 at 2.32 to 2.36 and 1 at 2.85 to 2.88 Å). The shortest Mn–Mn distance is 2.97 Å, Pb–Mn 3.33 Å and Pb–Pb 3.68 Å.", "DFT ends in this structure both from the starting structure and from a learned potential's guess.", "Formation energy: −1.670 eV per atom, from fcc Pb (space group Fm-3m), antiferromagnetic δ-Mn (space group Im-3m, not its usual form) and O₂ molecules.", "Magnetism: antiferromagnetic, with no net moment. Spins are opposed in all of the Mn–Mn pairs at 2.97 Å. The spins form alternating (001) layers, 2.6 Å apart. The moments within atomic spheres, whose radii are about 0.4 of each atom's shortest bond and so grow with it, are Mn ±2.56 μB. A doubled cell would be over our limit of 80 atoms, so spins that are one cell apart were parallel in every start.", "This is the lowest state found from five collinear starts. On the structure relaxed from parallel spins, rougher runs with fewer k-points give the states these energies in meV per Mn, by the share of Mn–Mn pairs that are opposed: this order (all at 2.96 Å and all at 6.09 Å), −3.2; all at 2.96 Å and none at 6.09 Å, −2.1; none at 2.96 Å and all at 6.09 Å, −1.6; parallel, 0. With each relaxed and with the full k-points, this state lies 4.6 meV per Mn below parallel spins. The list leaves out the state without moments, which lies at +2680.", "Band gap (LAK): 1.78 eV, indirect, from Γ to a point near k = (0, 0, 0.38). The least direct gap is 1.93 eV, at a point near k = (0, 0, 0.38). Spin–orbit coupling, which is left out, may narrow this gap. In our tests on 186 insulators with lead, pooled over methods from PBE and r²SCAN to hybrids and G₀W₀, it took 0.3 eV off the gap in the median, and up to 1.4. Here k is in the reciprocal axes of the conventional cell."]}, "run_times": {"this_calculation": ["The learned potential PET-OMat, first guess at the structure, which DFT may not use (56 atoms): 12 s on 4 vCPUs (AMD EPYC).", "VASP, LAK single point, 8 runs (56 atoms, spin-polarised): from 18 min (6 k-points, light settings) to 72 min (24 k-points) on 16 vCPUs, summing to 4.6 h.", "VASP, LAK single point (56 atoms, 6 k-points, light settings): 44 min on 4 vCPUs (Intel Xeon).", "The learned potential PET-OMat, finite-difference Hessian to precondition DFT's relaxation, 3 runs (56 atoms): 14 to 23 s each on 4 vCPUs (AMD EPYC), summing to 55 s.", "VASP, LAK relaxation, 3 runs (56 atoms, 6 k-points, spin-polarised): from 2.5 h (4 steps) to 4.5 h (9 steps) on 16 vCPUs (AMD EPYC), summing to 11 h.", "VASP, LAK single point with band energies (56 atoms, 24 k-points, bands at 89 k-points, spin-polarised): 5.6 h on 32 vCPUs (AMD EPYC).", "Together these used 427 vCPU-hours."]}}